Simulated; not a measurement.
{"reaction": "Ti(C5Me5)H(OMe)2 → Ti(C5Me5)(OMe) + MeOH", "what": "Reductive elimination of H–OMe from hydridodimethoxo(pentamethylcyclopentadienyl)titanium, in the gas", "ligands": {"C5Me5": "pentamethylcyclopentadienyl", "OMe": "methoxo"}, "about": "Each species is calculated as one uncharged molecule in vacuum, in its lowest form found, whatever its form in a real solid, liquid or vapour. Molecules are chosen to fill series, and some have never been made.", "method": {"program": "The DFT code, in Gaussian basis sets, with all electrons and scalar relativity (X2C).", "structures": "Shapes, conformers and spins were searched with the learned potential OrbMol-v2. The lowest few of each spin were then relaxed in PBE0-D3(BJ), which also gave the harmonic vibrations. That used x2c-TZVPPall on C and H, and the energies' basis on other atoms.", "energies": "Single points on those structures, each with a search for lower electronic states, in x2c-TZVPPall (quadruple zeta from K on) with added diffuse functions, and with no counterpoise correction. Open shells are unrestricted, and so is a singlet where that lowers it. Each species has the spin that is lowest in ωB97M-V, which is the main method. ωB97M(2) is a double hybrid. Its second-order term can fail badly for a partly filled d shell, above all in the first row.", "thermal_terms": "An ideal gas at 1 bar, of rigid rotors with PBE0-D3(BJ)'s unscaled harmonic vibrations. The entropy of modes under about 100 cm⁻¹ is damped by Grimme's formula. Only one conformer counts, so entropies and free energies of floppy molecules are rough. All the methods share these terms, and the spin–orbit shift.", "charges_and_bond_orders": "Intrinsic charges and spin populations come from the DFT code's own form of intrinsic atomic orbitals, and bond orders are Wiberg–Mayer indices in similar orbitals.", "spin_orbit_coupling": "Only degenerate radicals' first-order lowering is counted, from their PBE0 orbitals, or for a free atom from the DFT code's built-in PBE atom."}, "check_against_measurements": "This reaction counts as unchecked, as the check had too few cases like it. On 16 measured enthalpies of reductive elimination (of H2, CH4, SiH4 or a halogen, mostly from groups 13 and 14), ωB97M-V is off by a mean of 11 kJ/mol (3.7%), and passes the marks that were set beforehand.", "check_of_the_search": "Of 139 random reactions that were searched again, with 2.5 times the effort and other random starts, 0 of 263 species and 2 of 32 saddles came out over 4 kJ/mol lower. The largest fall in a barrier was 41 kJ/mol (13%). The reaction enthalpies moved by a mean of 0.1 kJ/mol (0.04%). That leaves out 1 whose repeat hadn't ended.", "doubts": ["Some of these results are doubtful; see the notes after them."], "products_less_reactants": {"enthalpy_at_298_K_kJ_per_mol": {"ωB97M-V": 235.0, "PBE0-D3(BJ)": 232.0, "r²SCAN-D4": 270.0, "ωB97M(2)": 259.7}, "agreement": "The 4 values agree on its sign. They span 38 kJ/mol, or 16% of ωB97M-V's.", "no_value": {"CCSD(T)": "A run failed, or lacked memory."}, "its_parts_kJ_per_mol": {"ωB97M-V electronic energy": 230.7, "spin–orbit shift": 0.0, "PBE0-D3(BJ) zero-point energy": 1.5, "heating to 298 K": 2.9}, "PBE0-D3(BJ)_entropy_at_298_K_J_per_mol_K": 189, "ωB97M-V_Gibbs_energy_at_1_bar_kJ_per_mol": {"298 K": 179, "500 K": 139, "700 K": 100}, "D3(BJ)_dispersion's_part_of_PBE0's_value_kJ_per_mol": 24.0}, "barrier": {"path": "One step, in the reactant's spin, in which a hydrogen moves from the centre to the ligand, which leaves. No other mechanism was searched, and one may be faster. No saddle in the product's spin was searched, nor the crossing to it, so the real rate may be higher or lower by powers of ten.", "search": "It's the lowest found in 32 tries with the learned potential OrbMol-v2, refined in PBE0-D3(BJ). Only the potential's own saddle, which lies close by, was followed downhill to both sides.", "check_against_measurements": "This reaction counts as unchecked, as the check had too few cases like it. A check on 9 measured activation energies (of β-hydride elimination from alkyls of B, Al and Ga, and of the decay of SiH4, Si2H6 and GeH4) missed its marks, as only 5 gave a saddle in PBE0. With ωB97M-V added for such saddles, 9 of the same cases give one, and ωB97M-V is off by a mean of 10 kJ/mol (6.3%), and most on Si2H6, whose saddle lies under its products. Its changes between like molecules are 83% off, and too few are clear for a verdict.", "notes": ["The saddle is a singlet, and leads to products of that spin or to their complex. Reaching the triplet product needs a change of spin, and a saddle in that spin may lie lower.", "In enthalpy the saddle lies below the separate products, so parting those takes more than this barrier."], "from_the_separate_reactants_to_the_saddle_without_tunnelling": {"enthalpy_at_298_K_kJ_per_mol": {"ωB97M-V": 222.3, "PBE0-D3(BJ)": 219.8, "r²SCAN-D4": 230.6, "ωB97M(2)": 231.1, "CCSD(T)": 225.3}, "agreement": "The 5 values agree on its sign. They span 11 kJ/mol, or 5% of ωB97M-V's.", "its_parts_kJ_per_mol": {"ωB97M-V electronic energy": 228.7, "spin–orbit shift": 0.0, "PBE0-D3(BJ) zero-point energy": -6.3, "heating to 298 K": -0.1}, "PBE0-D3(BJ)_entropy_at_298_K_J_per_mol_K": 7, "ωB97M-V_Gibbs_energy_at_1_bar_kJ_per_mol": {"298 K": 220, "500 K": 219, "700 K": 217}, "D3(BJ)_dispersion's_part_of_PBE0's_value_kJ_per_mol": 3.1}, "saddle_in_PBE0-D3(BJ)": {"imaginary_wavenumber_cm⁻¹": 1165, "breaking": [{"bond": "Ti–H", "length_Å": 1.866, "order": 0.43}, {"bond": "Ti–O", "length_Å": 1.97, "order": 0.58}], "forming": [{"bond": "O–H", "length_Å": 1.181, "order": 0.46}], "moving_hydrogen's_intrinsic_charge_e": 0.14, "centre's_intrinsic_charge_e": 0.95, "atoms_Å": "Ti 0.000 0.000 0.000; C 2.070 1.928 1.820; C 1.292 1.822 0.552; C -0.006 2.356 0.329; C -0.836 3.025 1.373; C -0.352 2.134 -1.021; C -1.605 2.560 -1.708; C 0.731 1.465 -1.654; C 0.824 1.134 -3.105; C 1.757 1.302 -0.687; C 3.098 0.696 -0.931; H 2.652 2.855 1.851; H 2.770 1.100 1.934; H 1.414 1.925 2.692; H -0.957 2.401 2.264; H -0.374 3.961 1.700; H -1.831 3.270 1.002; H -1.442 3.475 -2.285; H -1.958 1.793 -2.399; H -2.410 2.764 -1.001; H 1.462 0.268 -3.278; H 1.245 1.970 -3.674; H -0.157 0.906 -3.522; H 3.504 0.244 -0.025; H 3.056 -0.079 -1.696; H 3.814 1.452 -1.269; H -1.654 -0.459 -0.733; C -3.179 0.230 0.553; O -1.896 -0.339 0.417; H -3.660 0.314 -0.426; H -3.115 1.223 1.001; H -3.783 -0.415 1.192; C 1.837 -2.562 0.232; O 0.926 -1.525 0.183; H 1.511 -3.393 -0.404; H 2.826 -2.239 -0.115; H 1.944 -2.937 1.256"}}, "rates": {"method": "Transition-state theory for this one path, with no tunnelling or recrossing. It's capped where the step or its reverse would outrun the collisions of hard spheres 5 Å across. No saddle in the product's spin was searched, nor the crossing to it, so the real rate may be higher or lower by powers of ten. It's the forward rate alone, in the high-pressure limit, so a small molecule at a reactor's pressure can be far slower, and a surface far faster. The rates aren't checked against measurements, and an error of 10 kJ/mol changes one 8-fold at 300 °C. The methods share their entropies, whose error can be tenfold too, and isn't in the spread.", "200 °C": {"log10_of_the_rate_per_s": {"ωB97M-V": -11.2, "PBE0-D3(BJ)": -10.9, "r²SCAN-D4": -12.1, "ωB97M(2)": -12.1}, "spread_across_methods_in_powers_of_ten": 1.2, "in_ωB97M-V": {"set_by": "the saddle", "ΔH_kJ_per_mol": 222, "log10_of_the_prefactor_of_exp(−ΔH/RT)_per_s": 13.3}}, "300 °C": {"log10_of_the_rate_per_s": {"ωB97M-V": -6.8, "PBE0-D3(BJ)": -6.6, "r²SCAN-D4": -7.5, "ωB97M(2)": -7.6}, "spread_across_methods_in_powers_of_ten": 1.0, "in_ωB97M-V": {"set_by": "the saddle", "ΔH_kJ_per_mol": 221, "log10_of_the_prefactor_of_exp(−ΔH/RT)_per_s": 13.4}}, "400 °C": {"log10_of_the_rate_per_s": {"ωB97M-V": -3.7, "PBE0-D3(BJ)": -3.5, "r²SCAN-D4": -4.4, "ωB97M(2)": -4.4}, "spread_across_methods_in_powers_of_ten": 0.9, "in_ωB97M-V": {"set_by": "the saddle", "ΔH_kJ_per_mol": 221, "log10_of_the_prefactor_of_exp(−ΔH/RT)_per_s": 13.4}}}, "species": [{"species": "Ti(C5Me5)H(OMe)2", "name": "hydridodimethoxo(pentamethylcyclopentadienyl)titanium", "formula": "C12H22O2Ti", "spin": "singlet", "starts_relaxed": {"by the learned potential": 32, "by DFT, until clearly higher": 1}, "in_PBE0-D3(BJ)": {"bonds_to_the_centre": [{"ligand": "C5Me5", "count": 1, "binds": "by 5 of its 5 possible donor atoms", "distances_Å": {"Ti–C": [2.336, 2.337, 2.357, 2.36, 2.362]}, "sum_of_those_bonds'_orders": 1.14, "ligand's_intrinsic_charge_e": -0.26}, {"ligand": "H", "count": 1, "distances_Å": {"Ti–H": 1.693}, "bond_order": 0.82, "relaxed_force_constant_N_per_m": 168, "ligand's_intrinsic_charge_e": -0.27}, {"ligand": "OMe", "count": 2, "distances_Å": {"Ti–O": 1.788}, "bond_order": 1.01, "relaxed_force_constant_N_per_m": 367, "ligand's_intrinsic_charge_e": -0.35}], "angles_degrees": {"C5Me5–Ti–H": [102], "C5Me5–Ti–O": [120], "H–Ti–O": [101], "O–Ti–O": [109]}, "centre's_charge_e": {"intrinsic": 1.23, "Bader": 2.02}, "dipole_moment_D": 2.5, "highest_filled_level_eV": -6.27, "orbital_gap_eV": 5.62, "zero_point_energy_kJ_per_mol": 822.8, "entropy_at_298_K_J_per_mol_K": 613, "strongest_harmonic_infrared_bands_[cm⁻¹,km/mol]": [[1214, 640], [1235, 227], [1728, 217], [2998, 218], [3042, 166]], "atoms_Å": "Ti 0.000 0.000 0.000; C 2.602 0.603 -2.079; C 1.664 1.247 -1.116; C 1.848 1.403 0.277; C 3.035 0.987 1.077; C 0.709 2.078 0.797; C 0.530 2.476 2.222; C -0.174 2.334 -0.278; C -1.496 3.018 -0.209; C 0.409 1.810 -1.460; C -0.119 1.973 -2.844; H 3.020 1.342 -2.768; H 2.102 -0.157 -2.682; H 3.438 0.127 -1.567; H 3.560 0.150 0.618; H 3.748 1.812 1.172; H 2.753 0.685 2.086; H 1.202 3.300 2.481; H -0.487 2.813 2.418; H 0.745 1.655 2.909; H -2.240 2.505 -0.822; H -1.427 4.047 -0.572; H -1.880 3.054 0.810; H 0.206 1.160 -3.491; H -1.208 1.990 -2.856; H 0.236 2.913 -3.280; H -0.809 -0.273 -1.462; C -2.402 0.280 1.978; O -1.363 -0.106 1.153; H -3.222 0.718 1.398; H -2.071 1.022 2.714; H -2.794 -0.584 2.524; C 2.063 -2.347 0.064; O 0.981 -1.491 0.133; H 1.723 -3.372 -0.114; H 2.747 -2.072 -0.747; H 2.627 -2.338 1.004"}}, {"species": "Ti(C5Me5)(OMe)", "name": "methoxo(pentamethylcyclopentadienyl)titanium", "formula": "C11H18OTi", "spin": "triplet", "⟨S²⟩_in_ωB97M-V": 2.005, "spins_tried": ["singlet", "triplet"], "electronic_energies_of_other_low_spins_over_this_one_kJ_per_mol": {"broken-symmetry singlet (a mixture of spins, with ⟨S²⟩ = 1.00 in ωB97M-V)": {"ωB97M-V": 27.9, "PBE0-D3(BJ)": 31.9, "r²SCAN-D4": 33.9, "ωB97M(2)": 31.9}}, "starts_relaxed": {"by the learned potential": 66, "by DFT, until clearly higher": 2}, "in_PBE0-D3(BJ)": {"bonds_to_the_centre": [{"ligand": "C5Me5", "count": 1, "binds": "by 5 of its 5 possible donor atoms", "distances_Å": {"Ti–C": [2.32, 2.321, 2.358, 2.359, 2.383]}, "sum_of_those_bonds'_orders": 1.04, "ligand's_intrinsic_charge_e": -0.47}, {"ligand": "OMe", "count": 1, "distances_Å": {"Ti–O": 1.816}, "bond_order": 0.9, "relaxed_force_constant_N_per_m": 358, "ligand's_intrinsic_charge_e": -0.46}], "angles_degrees": {"C5Me5–Ti–O": [179]}, "centre's_charge_e": {"intrinsic": 0.92, "Bader": 1.37}, "centre's_intrinsic_spin_population": 2.01, "dipole_moment_D": 0.97, "highest_filled_level_eV": -4.2, "orbital_gap_eV": 3.09, "zero_point_energy_kJ_per_mol": 689.1, "entropy_at_298_K_J_per_mol_K": 564, "strongest_harmonic_infrared_bands_[cm⁻¹,km/mol]": [[560, 125], [1224, 511], [2989, 170], [3034, 219], [3050, 89]], "atoms_Å": "Ti 0.000 0.000 0.000; C -0.854 0.007 3.276; C -1.346 0.199 1.880; C -1.441 1.438 1.190; C -1.025 2.768 1.724; C -2.059 1.197 -0.062; C -2.383 2.229 -1.090; C -2.347 -0.186 -0.154; C -3.050 -0.865 -1.282; C -1.908 -0.809 1.046; C -2.107 -2.241 1.417; H -0.089 0.739 3.540; H -1.669 0.113 4.000; H -0.422 -0.985 3.420; H -0.162 2.686 2.387; H -1.833 3.231 2.301; H -0.761 3.460 0.924; H -3.380 2.649 -0.925; H -1.675 3.058 -1.068; H -2.371 1.812 -2.098; H -2.716 -1.896 -1.405; H -4.131 -0.893 -1.111; H -2.885 -0.351 -2.229; H -3.062 -2.385 1.933; H -1.322 -2.600 2.083; H -2.114 -2.889 0.539; C 2.908 -0.653 -1.157; O 1.649 -0.360 -0.669; H 2.847 -1.134 -2.141; H 3.445 -1.332 -0.484; H 3.510 0.257 -1.266"}}, {"species": "MeOH", "name": "methanol", "formula": "CH4O", "smiles": "CO", "spin": "singlet"}], "notes_on_the_results": {"doubts": ["The DFT code warned of the saddle in ωB97M-V (changed spin), so that method's value is less sure.", "The DFT code warned of the saddle in ωB97M(2) (changed spin), so that method's value is less sure.", "The DFT code warned of the saddle in r²SCAN-D4 (changed spin), so that method's value is less sure."]}, "run_times": ["search over shapes, conformers and spins, with the learned potential OrbMol-v2, 3 runs (6 to 37 atoms): 13 to 504 s each on 4 vCPUs (AMD EPYC).", "PBE0-D3(BJ) relaxations and vibrations, in the DFT code, 2 runs (31 to 37 atoms): 279 to 1,080 s each on 16 vCPUs (AMD EPYC).", "single points in four functionals, with PBE0's charges and bond orders, in the DFT code, 4 runs (31 to 37 atoms): 255 to 727 s each on 16 vCPUs (AMD EPYC).", "PBE0-D3(BJ) relaxations and vibrations, in the DFT code (6 atoms): 16 s on 4 vCPUs (AMD EPYC).", "single points in four functionals, with PBE0's charges and bond orders, in the DFT code (6 atoms): 20 s on 4 vCPUs (AMD EPYC).", "CCSD(T) in a triple-zeta basis, and MP2 in a quadruple-zeta one, in the DFT code, 2 runs (37 atoms): 98 to 142 s each on one H200.", "CCSD(T), not tried on CPUs once it had given no value on a GPU: 1 s on 4 vCPUs (AMD EPYC).", "CCSD(T) in a triple-zeta basis, and MP2 in a quadruple-zeta one, in the DFT code (6 atoms): 5 s on 4 vCPUs (AMD EPYC).", "search for the saddle point, with the learned potential OrbMol-v2 (37 atoms): 1,054 s on 4 vCPUs (AMD EPYC).", "PBE0-D3(BJ) saddle search and vibrations, in the DFT code (37 atoms): 924 s on 16 vCPUs (AMD EPYC)."]}